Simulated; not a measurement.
{"material": "amorphous Y₂O₃", "defect": "Sr in place of Y", "method": "These results are calculated by density functional theory, in the hybrid HSE06 unless a key names another functional. The film is modelled by 6 periodic cells, with no surface, which were chosen from 12 for a low energy and a wide gap. First the learned potential PET-MAD-S 1.6 quenched them from the melt at about 600 K/ps, with springs to keep hot anions from pairing. r²SCAN then aged each by keeping whichever of over 100 local disturbances lowered it, and r²SCAN+rVV10 relaxed it to zero stress. Plain r²SCAN then relaxed its atoms once more. Each site is a random Y atom of a cell. The film only relaxes about the defect, and isn't melted or annealed with it, so an impurity that was there during growth may be bonded otherwise. Our plane-wave PAW DFT code relaxed each charge at fixed volume and spin, first in r²SCAN (500 eV) from distorted starts and from the neighbouring charges' structures, and then in HSE06 (450 eV) from the best of those, at the k-point (¼, ¼, ¼), with Γ too for the band edges. Spin–orbit coupling and zero-point motion are left out. Charged cells have Kumagai and Oba's correction, and vertical levels that of Gake et al., both in our own code, with the film's dielectric constants from perturbation theory in r²SCAN, at Γ in one to three of its cells.", "known_error": "In our tests, mostly on vacancies, H and main-group guests in oxides and nitrides, a site's thermodynamic level in HSE06 moved by 0.05 eV in VASP at the same structures (root mean square), by 0.2 in a cell four times as large, and by 0.2 with 60% more starts, which moved a mean of six sites by 0.1. Most hardly moved, and a few by 1 eV or more. Those starts moved HSE06's vertical levels by 0.4 eV, and formation energies in both HSE06 and r²SCAN by 0.2, apart from two sites in Si₃N₄. Where we compared them, HSE06's gaps of such cells lay from about 1.5 eV under measured ones (SiO₂ and AlN) to about 1 over (Nb₂O₅), so whether a level near an edge is in a real film's gap isn't settled.", "check_against_measurements": "In HSE06, eleven vertical levels in amorphous oxides were 0.9 eV from measured absorption, photoemission and detrapping energies (root mean square), which misses our bar of 0.6, though an absorption also has the attraction that these leave out. The error in a change was 1.2 eV, against 2.1 for predicting none. HSE06's thermodynamic levels in two silicate glasses failed against redox potentials in melts: under 80% of pairs were in order, and changes were worse than predicting none. A melt compensates each charge and these cells don't, and the errors follow the defect's charge, by about 1 eV for each unit.", "definitions": "A level is the Fermi level at which two relaxed charges are equal in energy, whatever barrier lies between them. A vertical level keeps the atoms of its first charge, and has no attraction between electron and hole. Each method's edges are its own highest filled and lowest empty levels of the same cell with nothing added. They can be tail states, and they and the film's own traps can lie on the miscoordinated atoms that a fast quench leaves. U is the level at which a charge gains an electron less that at which it loses one. It is given only at sites where every carrier is on or beside the defect, and the spin on the Sr changes in both steps with no bond between anions made or broken, so its mean needn't be the difference of the mean levels. A carrier counts as spread if under about half of it lies in a sphere of 15 atoms' volume. So small a cell can't hold a shallow, hydrogen-like state. A state with no unpaired electron is spin-restricted. Each method has its own state of each charge, which is the lowest that it found, except that one with a spread carrier has to be 0.7 eV lower to count, and one with a carrier trapped elsewhere 0.5 eV. Charges that weren't tried can be lower, as the film itself can trap further carriers. A bond is any contact within 0.45 Å of the covalent radii's sum that no third atom bridges at over 80°. Formation energies have the Fermi level at the method's own valence edge, and exchange atoms with fcc Sr and hcp Y. They leave out what the glass itself gained, where undoing the defect shows a gain. If the Sr held all the change, its formal valence would be the charge plus 3. An atom's spin or share is that in its Voronoi cell.", "charges_tried": ["0", "−1"], "site": "2 of 6", "place_angstrom": [4.47, 7.55, 8.27], "bonds_of_the_Y_that_was_there_in_r2scan": "O at 2.21, O at 2.24, O at 2.33, O at 2.36, O at 2.36, O at 2.36, O at 2.70 Å", "the_host_cells_atoms_by_number_of_bonds_in_r2scan": {"O": {"3": 4, "4": 47, "5": 11, "6": 1}, "Y": {"5": 3, "6": 27, "7": 12}}, "structure_before_relaxing_made_from_the_r2scan_host": {"lattice_angstrom": [[11.455, 0.092, 0.089], [0.092, 11.572, -0.126], [0.09, -0.124, 11.455]], "positions_angstrom": {"O1": [4.15, 7.59, 1.45], "O2": [3.32, 0.15, 6.39], "O3": [8.5, 4.75, 6.51], "O4": [3.83, 10.41, 1.2], "O5": [8.92, -0.12, 9.25], "O6": [6.04, 8.79, 7.03], "O7": [9.26, 0.54, 0.74], "O8": [3.21, 8.21, 4.24], "O9": [7.37, 13.41, 3.68], "O10": [1.26, 9.61, 11.35], "O11": [6.5, 11.57, 6.21], "O12": [5.16, 11.05, 3.72], "O13": [8.3, 5.73, 9.24], "O14": [3.01, 2.7, 5.67], "O15": [9.29, 10.28, 6.3], "O16": [1.17, 6.9, 1.52], "O17": [6.45, 7.54, 3.89], "O18": [9.6, 9.3, 11.13], "O19": [0.4, 8.62, 5.49], "O20": [8.01, 2.88, 9.54], "O21": [9.29, 7.41, 6.0], "O22": [3.98, 9.68, 9.86], "O23": [5.86, 2.96, 6.08], "O24": [5.26, 3.22, 8.71], "O25": [3.63, 4.9, 2.21], "O26": [6.92, 2.19, 1.05], "O27": [11.32, 3.53, 6.54], "O28": [2.97, 9.13, 7.36], "O29": [8.6, 8.38, 8.49], "O30": [8.04, 9.95, 3.77], "O31": [5.69, 5.8, 7.68], "O32": [11.65, 6.33, 7.05], "O33": [6.07, 7.44, 9.97], "O34": [3.59, 5.32, 4.93], "O35": [9.76, 6.69, 3.42], "O36": [2.46, 3.6, 8.33], "O37": [0.7, 0.8, 0.2], "O38": [7.3, 8.3, 1.05], "O39": [4.67, 4.47, 11.12], "O40": [4.44, 2.32, 3.11], "O41": [-0.59, 4.27, 9.55], "O42": [10.25, 3.59, 0.99], "O43": [6.17, 0.18, 9.04], "O44": [7.22, 5.12, 11.94], "O45": [0.8, 5.19, 4.1], "O46": [1.7, 10.59, 3.31], "O47": [2.89, 6.92, 9.91], "O48": [2.9, 0.8, 9.14], "O49": [0.15, 7.43, 9.55], "O50": [6.61, 10.89, 0.46], "O51": [6.46, 4.93, 3.2], "O52": [9.55, 3.8, 3.85], "O53": [9.9, 0.8, 3.59], "O54": [0.5, 0.48, 5.97], "O55": [8.9, 1.73, 6.65], "O56": [0.16, 10.06, 8.44], "O57": [1.88, 4.11, 11.0], "O58": [9.65, 6.49, 0.62], "O59": [10.59, 9.57, 2.28], "O60": [4.03, 1.57, 0.29], "O61": [0.95, 2.18, 3.07], "O62": [2.92, 6.2, 7.37], "O63": [-0.2, 1.56, 8.88], "Y64": [9.75, 3.48, 7.99], "Y65": [6.03, 9.42, 4.78], "Y66": [4.6, 6.49, 3.45], "Y67": [7.4, 3.78, 4.8], "Y68": [0.33, 2.67, 10.79], "Y69": [7.76, 6.56, 2.3], "Y70": [6.23, 4.97, 9.73], "Y71": [1.9, -1.37, 5.56], "Y72": [1.86, 8.81, 9.34], "Y73": [5.47, 3.79, 1.54], "Y74": [1.27, 5.49, 8.82], "Y75": [7.63, 10.21, 7.83], "Y76": [5.14, 0.53, 1.92], "Y77": [10.67, 8.26, 7.6], "Y78": [8.28, 7.58, 10.51], "Y79": [7.5, 0.82, 10.76], "Y80": [4.35, 10.89, 8.0], "Y81": [6.79, 1.95, 7.79], "Y82": [10.51, 11.75, 7.42], "Y83": [4.1, 4.32, 6.89], "Y84": [-0.35, 5.28, 2.22], "Y85": [9.95, 8.81, 4.38], "Y86": [8.99, 4.65, -0.48], "Y87": [1.83, 1.78, 7.3], "Y88": [1.93, 6.74, 5.53], "Y89": [11.24, 8.05, 11.92], "Y90": [11.06, 2.31, 4.8], "Y91": [2.95, 5.94, 0.39], "Y92": [11.67, 0.2, 2.39], "Y93": [2.51, 8.91, 2.22], "Y94": [10.78, 11.05, 10.46], "Y95": [3.64, 2.83, 10.08], "Y96": [8.29, 11.86, 4.87], "Y97": [7.64, 6.74, 7.28], "Y98": [2.63, 3.6, 3.69], "Y99": [5.28, 8.99, 0.15], "Y100": [8.83, 2.24, 2.2], "Y101": [10.34, 5.51, 5.44], "Y102": [4.73, 1.3, 5.06], "Y103": [2.81, -0.21, 11.18], "Y104": [8.48, 10.14, 1.53], "Sr105": [4.47, 7.55, 8.27]}}, "gap_in_hse06_ev": 5.22, "gap_in_r2scan_ev": 4.22, "levels": [{"charges": "0/−1", "above_valence_edge_in_hse06_ev": 0.96, "below_conduction_edge_in_hse06_ev": 4.26, "above_valence_edge_in_r2scan_ev": 0.32, "notes_on_hse06": ["Here the spin changes on the atoms beside the Sr, and hardly on the Sr itself."]}], "vertical_levels": [{"from_charge": "0", "to_charge": "−1", "above_valence_edge_in_hse06_ev": 2.71, "below_conduction_edge_in_hse06_ev": 2.51}, {"from_charge": "−1", "to_charge": "0", "above_valence_edge_in_hse06_ev": -0.18, "below_conduction_edge_in_hse06_ev": 5.4, "notes_on_hse06": ["Here it lies within the valence band."]}], "states_in_hse06": [{"charge": "0", "unpaired_electrons": 1, "carriers": "on or beside the defect", "lowest_of_the_charges_tried_at_fermi_levels": "below 0.96 eV", "formation_energy_in_r2scan_ev": 4.37, "bonds_of_the_added_Sr": "O at 2.37, O at 2.43, O at 2.45, O at 2.47, O at 2.51, O at 2.59, O at 2.76 Å", "atoms_with_most_spin": [{"atom": "O62", "spin": 0.62, "from_the_added_atom_angstrom": 2.4, "bonds": "Y at 2.18, Y at 2.28, Sr at 2.43, Y at 2.52 Å"}, {"atom": "O34", "spin": 0.32, "from_the_added_atom_angstrom": 3.9, "bonds": "Y at 2.20, Y at 2.28, Y at 2.31, Y at 2.47 Å"}], "other_minima": [{"uncorrected_energy_over_this_in_hse06_ev": 0.56, "unpaired_electrons": 1}], "unpaired_electrons_tried_in_either_method": [1], "starts": {"HSE06": 3, "r²SCAN": 9}, "largest_force_ev_per_angstrom": 0.024, "relaxed_positions_of_atoms_that_moved_over_0.15_angstrom": {"O6": [6.29, 8.74, 6.83], "O17": [6.39, 7.61, 3.73], "O28": [2.87, 9.28, 7.32], "O31": [5.8, 5.68, 7.66], "O34": [3.6, 5.42, 5.05], "O47": [2.74, 6.74, 9.78], "O62": [2.95, 6.14, 7.12], "Y88": [1.81, 6.8, 5.39], "Sr105": [4.56, 7.63, 8.17]}}, {"charge": "−1", "unpaired_electrons": 0, "lowest_of_the_charges_tried_at_fermi_levels": "above 0.96 eV", "formation_energy_in_r2scan_ev": 4.69, "correction_included_in_hse06_ev": 0.11, "bonds_of_the_added_Sr": "O at 2.37, O at 2.39, O at 2.47, O at 2.51, O at 2.51, O at 2.61, O at 2.76 Å", "unpaired_electrons_tried_in_either_method": [0], "starts": {"HSE06": 1, "r²SCAN": 7}, "largest_force_ev_per_angstrom": 0.016, "relaxed_positions_of_atoms_that_moved_over_0.15_angstrom": {"O6": [6.25, 8.75, 6.85], "O28": [2.87, 9.29, 7.34], "O47": [2.7, 6.85, 9.97]}}]}